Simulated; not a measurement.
{"formula": "Ba3ZnON2", "space_group": "P4/mmm", "property": "point defect", "of": {"defect": "La on Ba's site", "site": ["Ba", "2h", 0.5, 0.5, 0.2818]}, "method": {"name": "HSE06 supercell at one k-point, with the atoms held where r²SCAN left them after a search in PBEsol, and corrected for its size", "program": "VASP 6.6.1, with our DFT code for the band gap and the permittivities, and pydefect 0.10.1 for the correction"}, "notes": ["Charges from +1 to −1 were calculated, in a supercell of 56 atoms whose images lie 11.6 Å apart. There, at one mean-value k-point, away from Γ, VASP relaxed eleven defect structures with PBEsol, and then, with r²SCAN, the best at each charge that the defect held. A relaxation stops, often at its first step in the second functional, once it is predicted to gain under 4 meV more in the first or 8 meV in the second, and that gain is counted. One that runs out of steps may have up to 50 meV left. The size correction (after Kumagai and Oba) uses a static permittivity of 53 to 56 by axis. Of two sites it is on the one that is lowest at a charge of +1, by 0.32 eV in PBEsol. Its other charges were started only there, and on another site its levels may differ.", "Only the nearest neighbours are listed, so longer bonds may be left out.", "A shallow level's depth isn't the hybrid's own, since the model takes its mass and permittivity from the study in r²SCAN."], "caution": "Some of these results are doubtful; see the notes after them.", "values": {"host_band_gap_eV": 1.29, "stable_charges": [1, 0], "further_charges_may_be_stable": true, "transition_levels": [{"charges": "+1/0", "above_valence_band_eV": 1.29, "below_conduction_band_eV": 0.0, "kind": "shallow donor"}]}, "structure": {"cell": {"a": 4.107, "c": 9.167}, "sites": [["Ba", "1a", 0, 0, 0], ["Ba", "2h", 0.5, 0.5, 0.2818], ["Zn", "1b", 0, 0, 0.5], ["O", "1c", 0.5, 0.5, 0], ["N", "2g", 0, 0, 0.3011]], "relaxed_in": "r²SCAN", "starting_structure": "a calculated one from the Materials Project"}, "ground_state": {"method": "r²SCAN", "program": "our DFT code", "energy_above_hull_meV_per_atom": 9, "magnetic_order": "none"}, "notes_on_the_results": {"notes": ["VASP then ran HSE06 on two of the defect's structures and on the perfect cell, with the atoms held. Those are the states that were stable in r²SCAN or might become so, with any other spin that lay lowest in PBEsol but that neither of the two could hold, and the hybrid hasn't tested any other charge. The valence-band top is the perfect cell's highest level, moved by r²SCAN's step from its k-point to the true top, and the gap of 1.3 eV is HSE06's by our DFT code.", "As the Fermi level rises through the gap, the defect's charge goes from +1 to 0. (+1/0) is shallow: no deeper state of its electron was found, and a hydrogen-like model with a calculated band mass of 0.57 free-electron masses binds it by under 0.01 eV. No negative state was found to be stable in the gap.", "Counting from the valence-band top, the study from r²SCAN's energies, in the same gap, has (+1/0) shallow, under 0.01 eV from the conduction-band bottom by a hydrogen-like model.", "At a charge of +1, it has 1 O at 2.30 Å and 4 N at 2.65 Å, where Ba had 1 O at 2.58 Å and 4 N at 2.91 Å.", "In HSE06 some of the charge is in a band at a charge of 0, so that state is left out.", "Where La has a partly filled d or f shell, its levels are less sure, since its structures and spins come from semilocal functionals, and a hybrid too can misplace such a shell. At a charge of −1 the extra electrons spread widely from each of the search's usual starting structures that settled in PBEsol, whose conduction band lies too low. So four distorted starting structures were relaxed again at a k-point where that band lies 0.27 eV higher. None gave a settled structure with those electrons localised in the gap. A DX centre isn't ruled out.", "These further numbers aren't settled. A state at a charge of 0 isn't counted, since some of the charge is in a band. If it is counted, then by HSE06's own states, at +1 and 0, (+1/0) lies 0.19 eV inside the conduction band. The energy of so spread an electron depends on the cell. At its one k-point, the perfect crystal's lowest empty level lies 0.33 eV above the conduction-band bottom, and the electron gains up to 0.11 eV by exchange with itself.", "The remaining notes are on the crystal's structure and ground state.", "At its size, the gap in r²SCAN is typically 20 to 40% too narrow, by our tests, and can be under half the real one."], "on_the_method": {"known_error": "Twenty donors' levels were 0.13 eV from measured ones on average, but the eight deeper than 0.1 eV were 0.3 off and the worst 1.2."}}, "run_times": {"this_property": ["Our DFT code, r²SCAN single point (7 atoms, 64 k-points): 7 s on 4 vCPUs (Intel Xeon).", "Our DFT code, HSE06 single point with band energies (7 atoms, 147 k-points, bands at 2 k-points): 57 s on 16 vCPUs (Intel Xeon).", "Our DFT code, r²SCAN single point with band energies (7 atoms, 128 k-points, bands at 4 k-points): 9 s on 4 vCPUs (Intel Xeon).", "Our DFT code, r²SCAN DFPT Γ-point phonons, permittivity and Born charges with their ground state (7 atoms, 256 k-points, further k-points of its own for the field's response): 50 s on 16 vCPUs (AMD EPYC).", "Our DFT code, r²SCAN DFPT Γ-point phonons with their ground state (7 atoms, 968 k-points): 51 s on 16 vCPUs (AMD EPYC).", "pydefect, finite-size charge corrections, 11 runs: 2 s each on 4 vCPUs, summing to 22 s.", "Its runs, timed or not, include those on the perfect crystal, and the semilocal search for the defect's structures."]}}